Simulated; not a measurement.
{"formula": "Tl5AuBr8", "space_group": "I-4", "property": "relaxed structure and formation energy", "method": {"name": "r²SCAN+rVV10", "program": "our DFT code"}, "notes": ["A learned potential took the relaxation's first steps, and DFT finished it. No distortion of lower symmetry was looked for, except any that an order of spins or orbitals brings, so the crystal may be unstable against one.", "The values with spin–orbit coupling rest on a further run, with no atom moved. All the others leave it out. In our tests on six compounds, our DFT code and VASP differed by 0.01 eV per atom on average in the coupling's effect on the formation energy.", "The hull is built from a list of measured and predicted phases of these elements, in the same method. Most of those were relaxed by a learned potential and then loosely by DFT, which in a few left the potential's cell as it was.", "In our tests the cohesive energies of 22 transition metals missed by 0.4 eV per atom on average, and a compound carries its elements' errors in proportion.", "Without spin–orbit coupling, which lowers free atoms of Tl, Pb, Bi and Po, the cohesive energy is too high.", "A label such as Tl1 counts that element's sites, in the structure's order.", "The formation energy is relative to hcp Tl, fcc Au and solid Br₂.", "Our list of phases has no other structure of this formula, so none was compared."], "caution": "Some of these results are doubtful; see the notes after them.", "values": {"formation_energy_eV_per_atom": -0.712, "energy_above_hull_meV_per_atom": 42, "cohesive_energy_eV_per_atom": 2.67, "band_gap_eV": 0.29, "gap_is_direct": false, "least_direct_gap_eV": 0.5, "density_g_per_cm3": 6.75, "volume_Å3_per_atom": 32.64, "magnetic_order": "none", "formation_energy_with_spin_orbit_eV_per_atom": -0.654, "band_gap_with_spin_orbit_eV": 0.29, "least_direct_gap_with_spin_orbit_eV": 0.51, "dimensions_of_bonding": 3, "is_polar": false, "nearest_neighbours_Å": {"Au–Br": 2.46, "Tl–Br": 3.06}, "neighbours": {"Tl1": "8 Br (4 at 3.16 and 4 at 3.57 Å)", "Tl2": "7 Br at 3.06 to 3.69 Å [1 more Br at 4.07 Å]", "Au": "4 Br at 2.46 Å [AuBr₄ square]", "Br1": "1 Au at 2.46 Å and 4 Tl (2 at 3.53, 1 at 3.57 and 1 at 3.61 Å)", "Br2": "4 Tl at 3.06 to 3.21 Å"}, "lowest_mixture_of_other_formulas": [{"formula": "Tl2Br3", "space_group": "C2/c", "share_of_atoms": 0.357, "formation_energy_eV_per_atom": -0.826, "structure_is_from": "the Materials Project"}, {"formula": "TlAuBr3", "space_group": "P2_1/c", "share_of_atoms": 0.357, "formation_energy_eV_per_atom": -0.519, "structure_is_by_analogy": true}, {"formula": "TlBr", "space_group": "Pm-3m", "share_of_atoms": 0.286, "formation_energy_eV_per_atom": -0.954, "structure_is_from": "the Materials Project"}], "energy_above_that_mixture_meV_per_atom": 42}, "structure": {"cell": {"a": 9.35, "c": 10.455}, "sites": [["Tl", "2a", 0, 0, 0], ["Tl", "8g", 0.1089, 0.2574, 0.6002], ["Au", "2c", 0, 0.5, 0.25], ["Br", "8g", 0.0579, 0.2435, 0.2579], ["Br", "8g", 0.0743, 0.3101, 0.8989]], "relaxed_in": "r²SCAN+rVV10", "before_relaxation": {"source": "a calculated one from the Alexandria database", "space_group": "I-4", "cell": {"a": 9.723, "c": 11.116}, "sites": [["Tl", "2a", 0, 0, 0], ["Tl", "8g", 0.1094, 0.2716, 0.61], ["Au", "2c", 0, 0.5, 0.25], ["Br", "8g", 0.0528, 0.2507, 0.2608], ["Br", "8g", 0.0766, 0.3038, 0.8947]]}}, "notes_on_the_results": {"notes": ["With a gap as narrow as this crystal's, r²SCAN+rVV10 can put the wrong valley lowest, as it does in Ge.", "Through its 8 Br, Tl1 shares faces with 4 Tl, edges with 4 Tl, and corners with 8 Tl and 4 Au. Through its 7 Br, Tl2 shares a face with 1 Tl, edges with 8 Tl and 1 Au, and corners with 6 Tl and 1 Au. Through its 4 Br, Au shares edges with 4 Tl, and corners with 8 Tl.", "No moments survive from a start with parallel spins.", "The band gap is indirect, from the zone-boundary point k = (0.5, 0.5, 0.5) to Γ. The least direct gap lies at the zone-boundary point k = (0.5, 0.5, 0.5). Here k is in the reciprocal axes of the conventional cell.", "Spin–orbit coupling changes the gap by at most a third, and on average narrows the direct gaps by under a third of the least one, so the bands are taken not to be inverted by it.", "In r²SCAN+rVV10, a gap as narrow as this crystal's is often half the real one, or less."], "on_the_method": {"known_error": "On compounds with a large volume per atom in our tests, it missed measured formation enthalpies by 0.06 eV per atom and volumes by 1.7% on average. Its competing phases and elements may have used any of our builds. Put on one zero, their energies agreed within 0.13 meV per atom in nine of ten, but about one magnetic run in fifty ended in another state."}}, "run_times": {"relaxation_and_ground_state": ["The learned potential PET-MAD, first guess at the structure, which DFT may not use (14 atoms): 14 s on 4 vCPUs (AMD EPYC).", "Our DFT code, r²SCAN+rVV10 single point, 2 runs (14 atoms, 3×3×3 k-mesh): 15 s and 22 s (spin-polarised) on 4 vCPUs (Intel Xeon).", "Our DFT code, r²SCAN+rVV10 single point (14 atoms, 128 k-points): 14 s on 16 vCPUs (Intel Xeon).", "Our DFT code, r²SCAN+rVV10 relaxation, 2 runs (14 atoms): 11 s (45 k-points, 7 steps) and 13 s (96 k-points, 2 steps) on 16 vCPUs (Intel Xeon).", "Our DFT code, r²SCAN+rVV10 single point with band energies, 2 runs (14 atoms, 4×4×4 k-mesh): 14 s (bands at 43 k-points) and 15 s (bands at 16 k-points) on 16 vCPUs (Intel Xeon).", "Our DFT code, r²SCAN+rVV10+SOC single point with band energies, 2 runs (14 atoms, 3×3×3 k-mesh): 22 s (bands at 9 k-points) and 24 s (with a search for the band edges over many further k-points) on 16 vCPUs (Intel Xeon).", "Together these used 34 vCPU-minutes."]}}